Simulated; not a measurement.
{"material": "amorphous SiO₂/largely crystalline HfO₂ with an oxide layer of 75% Sr and 25% Al", "family": "dipole layers between amorphous silica and largely crystalline hafnia", "design": {"dopant": "Al", "codopant": "Sr", "share": 75}, "added_cations_1e14_per_cm2": {"Al": 1.81, "Sr": 5.44}, "method": "Learned potentials made this structure. NEP89 quenched the two films, and PET-MAD relaxed them, and then, with every mass set to 25 u, melted the middle of the stack at 5000 K, held it at 3200 K for 4.5 ps, cooled it to 1400 K in 9 ps and then to 100 K, and relaxed it. r²SCAN at 500 eV (PAW, Γ point, dipole correction) then relaxed it for up to 12 steps, towards 0.12 eV/Å. Atoms tagged 0 stayed where the potentials put them, and those tagged 2 moved as one body. The undoped stacks' and crystalline oxides' values were calculated beforehand in the DFT code, with the same PAW files. A threshold shift is the vacuum step of a blank, which is the same stack with a layer of HfO₂, less this stack's.", "check_against_measurements": "This method missed its check: for six elements, differences between mean shifts were 0.32 V off, where 0.25 was allowed and predicting no change gives 0.44. That supports a large change's direction, and not its size. The other quantities are unchecked. Measured with Al alone, in other stacks: +40 mV for each 10¹⁴/cm² (Suarez-Segovia et al., IEEE Electron Device Letters), and +0.12 V for 0.56 nm of its oxide (Zheng et al., IEEE Transactions on Electron Devices, 2022). Measured with Sr alone, in other stacks: the most negative of five caps of unknown dose (Kirsch et al., Applied Physics Letters, 2008), whose shifts were 0.25 to 0.6 V in size (Sivasubramani et al., VLSI Symposium 2007).", "limits": "There is no silicon channel, gate metal or fixed charge, and the layer was put at the interface by hand. The potentials have no explicit long-range electrostatics. PET-MAD's energies favour large dipoles more than r²SCAN's do, so it probably exaggerates differences between layers. The slab's free faces can set its gap. The melt's height is fixed by an assumed volume for each oxide, which the added thickness mostly repeats.", "note": "This is one small glass. Its step scatters from glass to glass by 0.6 to 1.2 V, depending on the layer, so only the mean of many is a prediction. A state's shares are as the DFT code divides it among the atoms, and another division would give other shares.", "zero_of_the_shifts": "The blank only adds HfO₂ to HfO₂, which should shift nothing, yet its vacuum step lies 0.26 ± 0.05 V from that of the stack with no layer, for an unknown cause. So the zero of these shifts is unsure by about that much, and those from the blank were mostly more negative than the measured ones.", "threshold_shift_of_all_cells_V": {"mean": -0.864, "standard_error": 0.083, "cells": 128, "mean_from_the_stack_with_no_layer": -0.599}, "r2SCAN": {"vacuum_step_hafnia_less_silica_eV": -0.727, "slab_gap_eV": 4.001, "highest_filled_state_shares": {"O": 0.94, "Si": 0.0, "Hf": 0.05, "Sr": 0.0, "Al": 0.0}, "lowest_empty_state_shares": {"O": 0.4, "Si": 0.0, "Hf": 0.6, "Sr": 0.0, "Al": 0.0}, "threshold_shift_V": -0.822, "largest_force_left_eV_per_angstrom": 0.093, "dopants": {"Al": {"effective_coordination_number": 3.62, "oxygen_bond_angstrom": 1.742, "share_of_its_oxygens_on_Si": 0.71, "share_of_its_oxygens_on_Hf": 0.43}, "Sr": {"effective_coordination_number": 5.48, "oxygen_bond_angstrom": 2.559, "share_of_its_oxygens_on_Si": 0.67, "share_of_its_oxygens_on_Hf": 0.44}}, "Si_O_Si_bridges": 41, "oxygens_on_one_Si": 15, "O_O_bonds": 0}, "structure_from_the_learned_potentials": {"cell_angstrom": [10.5, 10.5, 29.0], "elements": "O O Si O O O O O O O Si O O O Si Si O O Si Si O O Si Si O O Si O Si Si O Si Si Si Si Si O Si Si O Si O Si O O O O O Si O O O O O O Si O O O O O O O Si O O Si O O O O O Hf O O Hf O O O O O Hf Hf Hf O Hf O O O O Hf O O O Hf O O Hf Hf O O O O O O O Hf O O O Hf Hf Hf O O O O O O O O Hf O O O Hf Hf Hf O Hf O Hf O O Hf O O O O Hf Hf Hf O O O Sr Sr O O Al O O O Al O Sr Sr O Sr Sr O", "tags": "01011101001011010000100101111100011100000000010100001111011111011111100021121221221111222221221111221121121221112112212122112112122221121122122111111111111111111", "positions_angstrom": [[8.918, 8.432, 8.437], [6.252, 6.294, 12.396], [9.775, 1.052, 7.203], [7.665, 9.839, 10.103], [10.05, 8.927, 10.789], [5.621, 0.466, 11.11], [4.837, 8.443, 8.035], [0.905, 3.074, 16.276], [6.283, 1.078, 8.651], [0.777, 1.049, 6.616], [7.648, 7.13, 12.56], [5.702, 6.305, 5.607], [9.985, 2.925, 10.689], [5.074, 6.567, 10.042], [7.134, 6.383, 6.479], [0.278, 9.746, 11.985], [3.78, 4.45, 5.352], [2.109, 9.531, 5.491], [1.842, 8.138, 6.332], [5.511, 2.351, 8.005], [7.176, 4.14, 14.67], [2.535, 3.349, 7.305], [4.111, 5.93, 6.002], [8.332, 3.482, 10.572], [6.579, 3.515, 7.782], [1.582, 8.838, 12.316], [0.277, 1.697, 10.015], [6.816, 4.433, 10.554], [9.833, 3.274, 15.929], [8.677, 8.596, 10.034], [4.159, 5.885, 7.626], [8.142, 3.76, 7.504], [2.794, 3.078, 8.874], [3.916, 1.723, 15.622], [5.741, 5.482, 11.083], [2.829, 4.803, 11.457], [8.94, 2.442, 6.904], [2.239, 0.499, 6.189], [9.228, 8.556, 6.846], [8.087, 7.658, 6.077], [5.133, 6.892, 8.47], [8.111, 5.044, 6.479], [3.501, 2.99, 6.041], [4.367, 2.756, 9.074], [4.866, 2.257, 6.531], [1.739, 1.968, 9.363], [2.849, 6.98, 5.684], [8.244, 3.634, 12.299], [3.508, 9.333, 8.364], [3.264, 0.193, 7.47], [6.653, 6.576, 8.021], [2.259, 8.384, 7.901], [8.047, 7.405, 10.967], [4.484, 4.575, 11.641], [3.423, 1.019, 12.158], [4.15, 10.329, 11.419], [0.204, 7.961, 6.389], [2.513, 4.304, 9.928], [7.603, 1.983, 10.631], [8.726, 6.012, 13.251], [7.684, 8.307, 13.611], [5.108, 0.698, 15.994], [8.663, 4.085, 9.015], [6.858, 0.689, 10.089], [3.446, 9.652, 9.981], [2.621, 6.4, 11.498], [8.458, 4.443, 13.656], [0.632, 0.677, 11.242], [2.143, 4.113, 12.721], [9.102, 10.183, 6.594], [2.8, 1.732, 5.258], [9.939, 0.973, 8.823], [10.358, 8.042, 23.315], [5.143, 0.125, 20.075], [8.605, 10.315, 20.026], [6.858, 2.794, 23.317], [10.319, 7.572, 18.736], [1.611, 4.087, 23.689], [3.358, 1.319, 21.928], [5.025, 8.139, 19.687], [10.357, 9.293, 21.731], [3.358, 2.792, 23.315], [5.123, 1.337, 18.151], [10.386, 9.575, 18.996], [0.019, 4.989, 18.332], [8.772, 6.278, 18.017], [8.608, 1.648, 23.742], [3.358, 6.57, 21.93], [6.859, 6.569, 21.929], [8.607, 9.337, 23.689], [8.609, 5.456, 22.217], [10.38, 1.664, 18.531], [10.359, 6.571, 21.926], [1.607, 1.646, 23.74], [1.709, 1.457, 17.52], [5.053, 2.808, 19.549], [3.418, 0.254, 18.139], [10.405, 3.514, 19.632], [3.358, 8.043, 23.316], [5.108, 1.646, 23.741], [1.557, 10.305, 20.103], [1.061, 10.077, 17.415], [10.358, 1.32, 21.929], [6.668, 5.19, 17.761], [9.019, 9.894, 17.522], [5.109, 6.896, 23.741], [5.198, 6.702, 18.301], [6.857, 9.292, 21.733], [10.357, 4.044, 21.735], [7.258, 7.59, 18.667], [6.809, 9.275, 19.649], [8.441, 1.244, 17.921], [6.86, 8.041, 23.316], [2.661, 7.996, 18.578], [8.869, 4.318, 16.774], [5.104, 4.087, 23.69], [8.605, 4.089, 23.691], [3.46, 5.396, 18.019], [6.858, 1.32, 21.93], [9.006, 1.894, 16.086], [8.611, 6.896, 23.742], [5.108, 0.206, 22.216], [1.771, 5.297, 20.12], [1.895, 2.8, 19.225], [3.358, 4.043, 21.731], [3.399, 4.098, 19.611], [6.85, 3.956, 19.586], [1.607, 0.207, 22.214], [8.448, 5.228, 20.007], [5.108, 5.457, 22.217], [5.108, 9.337, 23.69], [8.607, 0.208, 22.216], [6.858, 4.042, 21.733], [5.013, 7.694, 16.66], [3.374, 9.451, 19.688], [1.606, 9.337, 23.687], [3.667, 2.558, 17.07], [8.651, 7.102, 16.309], [3.358, 9.291, 21.732], [10.358, 2.793, 23.317], [1.535, 6.409, 18.188], [1.607, 5.457, 22.217], [1.607, 6.896, 23.742], [10.185, 10.068, 13.417], [9.826, 3.873, 14.395], [2.638, 4.683, 15.228], [5.564, 2.587, 12.593], [6.734, 2.639, 17.502], [8.437, 2.681, 19.551], [7.159, 4.013, 16.444], [1.555, 6.721, 16.221], [4.302, 8.917, 12.206], [6.666, 0.043, 18.058], [2.925, 8.03, 11.674], [5.189, 5.304, 20.074], [1.444, 1.836, 13.321], [10.068, 7.871, 14.607], [4.114, 2.82, 14.49], [7.02, 8.914, 15.942], [2.972, 8.991, 16.218], [2.481, 0.926, 15.512]]}, "structure_after_r2SCAN": {"cell_angstrom": [10.5, 10.5, 29.0], "elements": "O O Si O O O O O O O Si O O O Si Si O O Si Si O O Si Si O O Si O Si Si O Si Si Si Si Si O Si Si O Si O Si O O O O O Si O O O O O O Si O O O O O O O Si O O Si O O O O O Hf O O Hf O O O O O Hf Hf Hf O Hf O O O O Hf O O O Hf O O Hf Hf O O O O O O O Hf O O O Hf Hf Hf O O O O O O O O Hf O O O Hf Hf Hf O Hf O Hf O O Hf O O O O Hf Hf Hf O O O Sr Sr O O Al O O O Al O Sr Sr O Sr Sr O", "tags": "01011101001011010000100101111100011100000000010100001111011111011111100021121221221111222221221111221121121221112112212122112112122221121122122111111111111111111", "positions_angstrom": [[8.918, 8.432, 8.437], [6.28, 6.343, 12.365], [9.775, 1.052, 7.203], [7.679, 9.879, 10.077], [9.992, 8.947, 10.833], [5.633, 0.487, 11.104], [4.837, 8.443, 8.035], [1.148, 3.348, 15.95], [6.283, 1.078, 8.651], [0.777, 1.049, 6.616], [7.651, 7.243, 12.393], [5.702, 6.305, 5.607], [10.046, 2.928, 10.629], [5.116, 6.647, 10.04], [7.134, 6.383, 6.479], [0.268, 9.806, 11.972], [3.78, 4.45, 5.352], [2.109, 9.531, 5.491], [1.842, 8.138, 6.332], [5.511, 2.351, 8.005], [7.346, 4.408, 14.454], [2.535, 3.349, 7.305], [4.111, 5.93, 6.002], [8.386, 3.488, 10.537], [6.579, 3.515, 7.782], [1.536, 8.836, 12.284], [0.316, 1.689, 9.976], [6.773, 4.413, 10.562], [10.071, 3.551, 15.666], [8.665, 8.624, 10.007], [4.159, 5.885, 7.626], [8.142, 3.76, 7.504], [2.794, 3.078, 8.874], [4.134, 2.099, 15.3], [5.748, 5.534, 11.059], [2.811, 4.974, 11.326], [8.94, 2.442, 6.904], [2.239, 0.499, 6.189], [9.228, 8.556, 6.846], [8.087, 7.658, 6.077], [5.133, 6.892, 8.47], [8.111, 5.044, 6.479], [3.501, 2.99, 6.041], [4.367, 2.756, 9.074], [4.866, 2.257, 6.531], [1.78, 1.931, 9.334], [2.849, 6.98, 5.684], [8.393, 3.757, 12.185], [3.508, 9.333, 8.364], [3.264, 0.193, 7.47], [6.653, 6.576, 8.021], [2.259, 8.384, 7.901], [7.969, 7.386, 10.775], [4.443, 4.686, 11.572], [3.412, 1.185, 12.054], [4.146, 10.436, 11.455], [0.204, 7.961, 6.389], [2.479, 4.333, 9.854], [7.631, 2.003, 10.631], [8.831, 6.214, 13.0], [7.71, 8.524, 13.284], [5.378, 1.12, 15.594], [8.663, 4.085, 9.015], [6.871, 0.713, 10.089], [3.421, 9.58, 10.02], [2.656, 6.574, 11.191], [8.615, 4.672, 13.461], [0.678, 0.68, 11.191], [2.068, 4.39, 12.604], [9.102, 10.183, 6.594], [2.8, 1.732, 5.258], [9.939, 0.973, 8.823], [10.654, 8.398, 22.886], [5.428, 0.467, 19.651], [8.873, 10.676, 19.618], [7.154, 3.15, 22.888], [10.619, 7.899, 18.346], [1.907, 4.443, 23.26], [3.654, 1.674, 21.499], [5.331, 8.484, 19.299], [10.652, 9.649, 21.302], [3.654, 3.148, 22.886], [5.394, 1.653, 17.783], [10.661, 9.901, 18.624], [0.353, 5.32, 17.947], [9.076, 6.598, 17.69], [8.904, 2.004, 23.312], [3.654, 6.925, 21.5], [7.155, 6.924, 21.5], [8.902, 9.693, 23.26], [8.904, 5.812, 21.788], [10.626, 1.959, 18.169], [10.655, 6.927, 21.496], [1.903, 2.002, 23.31], [1.969, 1.746, 17.213], [5.313, 3.139, 19.181], [3.714, 0.54, 17.705], [10.609, 3.836, 19.233], [3.654, 8.399, 22.887], [5.404, 2.002, 23.312], [1.869, 10.664, 19.67], [1.337, 10.368, 17.055], [10.653, 1.676, 21.5], [6.891, 5.519, 17.414], [9.284, 10.177, 17.177], [5.405, 7.252, 23.312], [5.44, 7.047, 17.899], [7.153, 9.648, 21.304], [10.653, 4.4, 21.306], [7.557, 7.896, 18.302], [7.098, 9.591, 19.226], [8.695, 1.533, 17.576], [7.155, 8.397, 22.887], [3.027, 8.301, 18.141], [9.108, 4.543, 16.562], [5.4, 4.443, 23.261], [8.9, 4.444, 23.262], [3.738, 5.704, 17.556], [7.154, 1.675, 21.5], [9.268, 2.154, 15.729], [8.906, 7.252, 23.312], [5.404, 0.562, 21.787], [2.136, 5.725, 19.698], [2.117, 3.153, 18.887], [3.654, 4.399, 21.302], [3.663, 4.428, 19.177], [7.091, 4.267, 19.197], [1.903, 0.563, 21.785], [8.765, 5.515, 19.589], [5.404, 5.813, 21.788], [5.403, 9.693, 23.26], [8.902, 0.564, 21.787], [7.154, 4.398, 21.304], [5.315, 8.059, 16.278], [3.672, 9.771, 19.26], [1.902, 9.693, 23.258], [3.897, 2.897, 16.772], [8.891, 7.295, 15.936], [3.654, 9.647, 21.303], [10.654, 3.148, 22.888], [1.834, 6.759, 17.803], [1.903, 5.813, 21.788], [1.903, 7.252, 23.312], [10.209, 10.185, 13.398], [10.022, 4.206, 14.162], [2.883, 5.022, 14.942], [5.72, 2.72, 12.425], [6.996, 2.951, 17.205], [8.68, 2.981, 19.2], [7.392, 4.329, 16.183], [1.802, 7.062, 15.825], [4.198, 9.056, 12.295], [6.921, 0.341, 17.63], [2.907, 8.205, 11.478], [5.449, 5.647, 19.661], [1.397, 2.093, 13.191], [10.403, 7.855, 14.285], [4.302, 3.224, 14.201], [7.38, 9.225, 15.563], [3.249, 9.318, 15.748], [2.724, 1.27, 15.192]]}, "run_times": ["melt and quench of 2 cells with the learned potential PET-MAD, 64 runs (161 atoms): 2,512 to 5,317 s each on 4 vCPUs (AMD EPYC, Intel Xeon).", "r²SCAN relaxation, 128 runs (161 atoms): 124 to 1,238 s each on 16 vCPUs (AMD EPYC, Intel Xeon).", "HSE06 single point, 4 runs (161 atoms): 548 to 778 s each on 16 vCPUs (AMD EPYC, Intel Xeon)."]}